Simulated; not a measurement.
{"formula": "Cs2AgCrI6", "space_group": "Fm-3m", "property": "magnetic ordering temperature, exchange couplings and magnons", "method": {"name": "r²SCAN+U+rVV10 (U = 1 eV on Cr) fit to collinear orders' energies, with a classical Monte Carlo", "program": "The DFT code and UppASD 6.0.2", "known_error": "On oxides and fluorides with a U it was mostly too low, and came within a quarter of the measured ordering temperature for 7 of 9 in our first test but only 1 of 11 in a second, where it gave 0.1 to 2 times the measured one, and it was far too high for a ferromagnetic iodide."}, "notes": ["The couplings are from the energies of collinear orders, with the relaxed crystal held. 8 runs were made, in cells of up to 40 atoms. The k-meshes have 12 to 36 points. The order's distortion, which is averaged out of the structure, is left out of these runs too. It lowers the calculated order, so the model can understate that order's stability and its ordering temperature.", "The Curie–Weiss temperature is much rougher than an ordering temperature, and can have the wrong sign where couplings compete.", "A coupling's neighbours are the number of such pairs that an atom of its first site has, on average.", "With the same couplings, quantum spins S would have mean-field and Curie–Weiss temperatures (S + 1)/S times as large as these classical ones.", "With a U the couplings and magnons may still be too strong. Classical spins order too low, which can hide that in the temperature.", "The values leave out spin–orbit coupling.", "The remaining notes are on the crystal's structure and ground state.", "In our tests on five chlorides and bromides, the gap in r²SCAN with a U was up to 1.5 eV too narrow.", "With spin–orbit coupling a gap in r²SCAN+U+rVV10 is usually too narrow, so it needn't be nearer the real one than the gap without.", "r²SCAN+U+rVV10 can choose the wrong magnetic order, or give one to a crystal that really has none."], "caution": "Some of these results are doubtful; see the notes after them.", "values": {"neel_temperature_K": null, "mean_field_temperature_K": 56, "curie_weiss_temperature_K": -167, "model_keeps_the_order": true, "magnon_bandwidth_meV": 19, "mean_spins_with_what_they_induce_μB": {"Cr": 3.0}, "chief_couplings": [{"pair": "Cr–Cr", "distance_Å": 8.13, "neighbours": 12, "spins": "67% opposed", "J_meV": -3.59}]}, "structure": {"cell": {"a": 11.494}, "sites": [["Cs", "8c", 0.25, 0.25, 0.25], ["Ag", "4a", 0, 0, 0], ["Cr", "4b", 0.5, 0.5, 0.5], ["I", "24e", 0.2585, 0, 0]], "relaxed_in": "r²SCAN+U+rVV10 (U = 1 eV on Cr)", "starting_structure": "a calculated one from the Alexandria database"}, "ground_state": {"method": "r²SCAN+U+rVV10", "program": "dft", "energy_above_hull_meV_per_atom": 25, "magnetic_order": "antiferromagnetic"}, "notes_on_the_results": {"notes": ["They are fitted to E = −Σ J e·e over pairs of unit vectors, so a positive J favours parallel spins. There is 1 coupling, out to 8.1 Å, which takes in those of longer bonds. The fit misses the energies by 1.2 meV per spin, where those energies span 29 meV per spin. So large a misfit could hide weak couplings that matter, so the results are rough.", "All of one atom's couplings add up to: Cr +14.4 meV. In such a sum each counts as positive where it favours this order. In the model, parallel spins lie 29 meV per spin above this order, with the structure held.", "In the model this order is stable against every small turn, so no spiral, canting or other order lies lower.", "In a classical Monte Carlo (UppASD) it orders at 18 K, against 56 K in mean field. In two directions or three the order has next to no stiffness against a slow twist, since its couplings are weak there, or cancel. The Monte Carlo's figure then rests on what little holds the order together, and on the shape of the sample that was simulated, so it isn't given as a value. Whether and where the real crystal orders would also depend on quantum fluctuations and on the anisotropy, which is left out.", "The magnons are from linear spin-wave theory without anisotropy, and long waves travel at 17 km/s in the fastest direction. The long waves' speed in the slowest direction couldn't be settled. But the long waves depend too much on distant couplings for that to be given as a value.", "The remaining notes are on the crystal's structure and ground state.", "In its magnetic order, a distortion strains the crystal by up to 0.4% and shifts atoms by up to 0.02 Å, which is averaged out in the structure that is given.", "The ground state's band edges weren't searched for again with spin–orbit coupling, so its gap with that may be too wide."]}, "run_times": {"this_property": ["r²SCAN+U+rVV10 single point, 8 runs (spin-polarised): from 7 s (20 atoms, 36 k-points) to 56 s (40 atoms, 12 k-points) on 16 vCPUs, summing to 3.5 min.", "UppASD, classical Heisenberg Monte Carlo temperature scan with the model's ground state and spin waves (2 spins and 12 couplings per cell, supercells of some thousands of spins): 18 s on 16 vCPUs (Intel Xeon).", "Together these used 61 vCPU-minutes."]}}